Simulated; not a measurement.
{"material": "amorphous SiO₂/largely crystalline HfO₂ with an oxide layer of 50% Al and 50% Ca", "family": "dipole layers between amorphous silica and largely crystalline hafnia", "design": {"dopant": "Ca", "codopant": "Al", "share": 50}, "added_cations_1e14_per_cm2": {"Al": 3.63, "Ca": 3.63}, "method": "Learned potentials made this structure. NEP89 quenched the two films, and PET-MAD relaxed them, and then, with every mass set to 25 u, melted the middle of the stack at 5000 K, held it at 3200 K for 4.5 ps, cooled it to 1400 K in 9 ps and then to 100 K, and relaxed it. r²SCAN at 500 eV (PAW, Γ point, dipole correction) then relaxed it for up to 12 steps, towards 0.12 eV/Å. Atoms tagged 0 stayed where the potentials put them, and those tagged 2 moved as one body. The undoped stacks' and crystalline oxides' values were calculated beforehand in the DFT code, with the same PAW files. A threshold shift is the vacuum step of a blank, which is the same stack with a layer of HfO₂, less this stack's.", "check_against_measurements": "This method missed its check: for six elements, differences between mean shifts were 0.32 V off, where 0.25 was allowed and predicting no change gives 0.44. That supports a large change's direction, and not its size. The other quantities are unchecked. Measured with Al alone, in other stacks: +40 mV for each 10¹⁴/cm² (Suarez-Segovia et al., IEEE Electron Device Letters), and +0.12 V for 0.56 nm of its oxide (Zheng et al., IEEE Transactions on Electron Devices, 2022). No measured shift was compared for Ca.", "limits": "There is no silicon channel, gate metal or fixed charge, and the layer was put at the interface by hand. The potentials have no explicit long-range electrostatics. PET-MAD's energies favour large dipoles more than r²SCAN's do, so it probably exaggerates differences between layers. The slab's free faces can set its gap. The melt's height is fixed by an assumed volume for each oxide, which the added thickness mostly repeats.", "note": "This is one small glass. Its step scatters from glass to glass by 0.6 to 1.2 V, depending on the layer, so only the mean of many is a prediction. A state's shares are as the DFT code divides it among the atoms, and another division would give other shares.", "zero_of_the_shifts": "The blank only adds HfO₂ to HfO₂, which should shift nothing, yet its vacuum step lies 0.26 ± 0.05 V from that of the stack with no layer, for an unknown cause. So the zero of these shifts is unsure by about that much, and those from the blank were mostly more negative than the measured ones.", "threshold_shift_of_all_cells_V": {"mean": -0.407, "standard_error": 0.08, "cells": 128, "mean_from_the_stack_with_no_layer": -0.143}, "r2SCAN": {"vacuum_step_hafnia_less_silica_eV": -1.939, "slab_gap_eV": 3.764, "highest_filled_state_shares": {"O": 0.94, "Si": 0.04, "Hf": 0.0, "Al": 0.0, "Ca": 0.02}, "lowest_empty_state_shares": {"O": 0.42, "Si": 0.0, "Hf": 0.58, "Al": 0.0, "Ca": 0.0}, "threshold_shift_V": 0.794, "largest_force_left_eV_per_angstrom": 0.099, "dopants": {"Al": {"effective_coordination_number": 3.87, "oxygen_bond_angstrom": 1.765, "share_of_its_oxygens_on_Si": 0.62, "share_of_its_oxygens_on_Hf": 0.31}, "Ca": {"effective_coordination_number": 4.15, "oxygen_bond_angstrom": 2.316, "share_of_its_oxygens_on_Si": 0.35, "share_of_its_oxygens_on_Hf": 0.75}}, "Si_O_Si_bridges": 41, "oxygens_on_one_Si": 15, "O_O_bonds": 0}, "structure_from_the_learned_potentials": {"cell_angstrom": [10.5, 10.5, 29.0], "elements": "O O O O O O O O O Si O O Si Si O Si Si Si O O O O O O O Si O O O O O Si O O O O O O O O O O Si Si Si O Si O O O Si O O O Si Si O O Si Si Si O Si O Si Si O O Si O Si Si O Hf O O Hf Hf Hf O O Hf Hf O O O O Hf O O O O Hf Hf Hf Hf Hf O O O O Hf Hf O O O Hf O Hf O O O Hf Hf O O Hf O O Hf O Hf O O O Hf Hf O O O O O O Hf O O O O O O O O O O O O O O Al Ca O Ca Al Al Ca O O O Al O O Ca", "tags": "011011101101010001010010001001110010000111001101111111010001000001001111211122121221111211221111112221122222122211212222221212211111221222121111111111111111111111", "positions_angstrom": [[2.528, 2.356, 8.013], [2.359, 7.334, 11.185], [9.603, 0.26, 11.062], [9.384, 2.866, 5.74], [2.857, 5.27, 13.071], [8.471, 4.295, 12.328], [9.705, 9.779, 13.729], [5.701, 1.542, 8.398], [4.673, 1.66, 10.778], [2.36, 8.325, 9.953], [9.777, 0.232, 6.01], [0.788, 3.422, 12.733], [1.121, 2.605, 8.787], [10.008, 0.47, 12.633], [4.651, 5.591, 5.47], [5.046, 5.304, 8.625], [5.757, 1.38, 6.785], [9.961, 9.567, 10.007], [10.267, 6.33, 7.826], [9.213, 1.742, 13.177], [6.161, 8.542, 8.128], [0.676, 4.146, 8.63], [7.897, 6.674, 11.963], [8.3, 8.687, 6.458], [2.06, 7.514, 8.611], [2.782, 2.344, 6.394], [2.237, 7.906, 13.859], [6.246, 7.569, 5.685], [6.214, 5.723, 7.593], [1.08, 9.362, 10.086], [3.869, 8.974, 9.731], [9.154, 5.699, 11.653], [2.756, 3.814, 5.706], [6.211, 10.37, 6.311], [7.09, 2.752, 10.518], [10.495, 1.789, 7.945], [9.468, 9.701, 8.464], [2.093, 6.323, 6.301], [4.251, 1.66, 6.172], [6.327, 8.522, 10.676], [1.381, 2.267, 10.364], [9.024, 8.397, 10.637], [6.706, 8.83, 6.631], [8.045, 3.649, 6.327], [3.871, 8.097, 14.192], [4.406, 9.64, 14.426], [3.29, 5.213, 6.289], [7.438, 9.082, 12.867], [1.123, 0.782, 12.556], [4.896, 6.616, 9.556], [2.093, 3.952, 13.795], [5.262, 3.946, 9.404], [4.743, 7.287, 13.11], [8.244, 8.115, 15.33], [1.117, 7.121, 7.34], [6.946, 3.645, 11.856], [1.428, 1.684, 5.746], [7.371, 4.934, 5.498], [9.78, 4.975, 8.592], [1.617, 2.209, 11.959], [6.162, 5.963, 5.987], [6.855, 2.518, 6.35], [9.676, 9.382, 6.894], [8.59, 4.231, 7.766], [10.389, 1.69, 6.314], [5.297, 8.194, 9.475], [3.717, 4.89, 7.819], [0.492, 8.458, 6.648], [7.657, 8.204, 11.517], [9.286, 5.333, 10.084], [5.621, 2.409, 9.768], [8.189, 9.375, 14.286], [3.523, 9.046, 23.53], [1.868, 6.321, 19.278], [6.313, 6.228, 17.027], [3.516, 5.21, 19.854], [1.774, 2.645, 23.099], [1.775, 7.894, 23.097], [9.568, 3.395, 14.154], [7.026, 6.605, 23.466], [8.268, 2.814, 18.828], [3.523, 5.23, 21.999], [5.274, 7.893, 23.098], [7.395, 0.047, 15.091], [0.761, 4.798, 14.638], [2.105, 2.966, 17.868], [6.938, 4.934, 19.795], [0.028, 10.481, 21.999], [1.451, 9.558, 17.228], [10.458, 2.494, 15.665], [0.022, 3.796, 23.523], [5.273, 9.361, 21.71], [5.44, 0.19, 15.993], [5.352, 5.687, 18.933], [5.058, 9.223, 19.169], [7.47, 7.9, 17.175], [0.969, 4.068, 16.596], [8.536, 9.388, 18.061], [0.025, 6.606, 23.466], [3.526, 1.356, 23.472], [1.775, 4.11, 21.708], [9.233, 8.539, 19.635], [3.888, 2.759, 16.915], [8.777, 9.364, 21.706], [1.777, 1.383, 21.518], [8.778, 6.635, 21.512], [8.774, 2.643, 23.092], [0.025, 9.048, 23.524], [6.564, 1.901, 19.219], [7.022, 3.794, 23.519], [5.271, 1.382, 21.512], [7.026, 1.354, 23.463], [8.902, 4.782, 18.975], [1.764, 9.558, 19.06], [5.274, 6.632, 21.514], [10.495, 10.216, 19.903], [5.273, 2.644, 23.093], [8.774, 4.113, 21.705], [8.78, 1.385, 21.51], [0.024, 5.229, 21.997], [1.777, 6.632, 21.514], [7.025, 10.478, 21.997], [0.57, 7.86, 19.332], [3.524, 3.797, 23.525], [3.914, 0.768, 17.109], [7.024, 5.23, 21.997], [3.524, 10.479, 22.003], [9.663, 4.551, 17.235], [4.871, 2.862, 18.813], [3.237, 7.975, 19.053], [3.488, 0.008, 19.843], [5.154, 2.161, 15.289], [1.777, 9.358, 21.706], [8.776, 7.896, 23.094], [5.75, 9.107, 17.249], [3.524, 6.605, 23.469], [0.025, 1.355, 23.469], [5.272, 4.111, 21.703], [6.066, 7.553, 19.234], [7.025, 9.046, 23.523], [6.637, 10.433, 19.857], [1.615, 5.904, 17.376], [5.347, 4.9, 14.545], [4.358, 4.806, 17.242], [7.885, 3.422, 15.235], [2.704, 3.517, 15.285], [5.846, 4.826, 11.854], [6.585, 1.232, 17.417], [6.272, 3.342, 14.629], [2.896, 2.652, 19.91], [0.183, 5.135, 19.865], [8.679, 1.576, 16.736], [4.941, 5.865, 15.979], [1.7, 6.701, 12.615], [1.503, 7.758, 16.046], [8.628, 6.847, 18.532], [2.953, 2.661, 12.819], [3.948, 7.263, 15.621], [4.743, 5.561, 12.949], [6.448, 2.653, 13.039], [0.024, 6.174, 12.344], [4.732, 1.101, 12.785]]}, "structure_after_r2SCAN": {"cell_angstrom": [10.5, 10.5, 29.0], "elements": "O O O O O O O O O Si O O Si Si O Si Si Si O O O O O O O Si O O O O O Si O O O O O O O O O O Si Si Si O Si O O O Si O O O Si Si O O Si Si Si O Si O Si Si O O Si O Si Si O Hf O O Hf Hf Hf O O Hf Hf O O O O Hf O O O O Hf Hf Hf Hf Hf O O O O Hf Hf O O O Hf O Hf O O O Hf Hf O O Hf O O Hf O Hf O O O Hf Hf O O O O O O Hf O O O O O O O O O O O O O O Al Ca O Ca Al Al Ca O O O Al O O Ca", "tags": "011011101101010001010010001001110010000111001101111111010001000001001111211122121221111211221111112221122222122211212222221212211111221222121111111111111111111111", "positions_angstrom": [[2.528, 2.356, 8.013], [2.368, 7.339, 11.181], [9.614, 0.229, 11.052], [9.384, 2.866, 5.74], [2.923, 5.187, 13.033], [8.529, 4.241, 12.308], [9.779, 9.707, 13.694], [5.701, 1.542, 8.398], [4.72, 1.665, 10.784], [2.376, 8.325, 9.944], [9.777, 0.232, 6.01], [0.85, 3.351, 12.719], [1.121, 2.605, 8.787], [10.06, 0.415, 12.61], [4.651, 5.591, 5.47], [5.046, 5.304, 8.625], [5.757, 1.38, 6.785], [9.979, 9.546, 9.994], [10.267, 6.33, 7.826], [9.273, 1.689, 13.158], [6.161, 8.542, 8.128], [0.676, 4.146, 8.63], [7.945, 6.641, 11.978], [8.3, 8.687, 6.458], [2.06, 7.514, 8.611], [2.782, 2.344, 6.394], [2.31, 7.804, 13.845], [6.246, 7.569, 5.685], [6.214, 5.723, 7.593], [1.1, 9.365, 10.075], [3.887, 8.97, 9.73], [9.19, 5.66, 11.652], [2.756, 3.814, 5.706], [6.211, 10.37, 6.311], [7.145, 2.726, 10.464], [10.495, 1.789, 7.945], [9.468, 9.701, 8.464], [2.093, 6.323, 6.301], [4.251, 1.66, 6.172], [6.358, 8.478, 10.671], [1.392, 2.235, 10.35], [9.062, 8.354, 10.62], [6.706, 8.83, 6.631], [8.045, 3.649, 6.327], [3.942, 7.977, 14.169], [4.487, 9.511, 14.404], [3.29, 5.213, 6.289], [7.488, 9.049, 12.84], [1.175, 0.713, 12.522], [4.892, 6.61, 9.561], [2.163, 3.866, 13.762], [5.285, 3.947, 9.4], [4.814, 7.183, 13.081], [8.32, 7.997, 15.254], [1.117, 7.121, 7.34], [7.014, 3.586, 11.823], [1.428, 1.684, 5.746], [7.371, 4.934, 5.498], [9.78, 4.975, 8.592], [1.67, 2.142, 11.931], [6.162, 5.963, 5.987], [6.855, 2.518, 6.35], [9.676, 9.382, 6.894], [8.59, 4.231, 7.766], [10.389, 1.69, 6.314], [5.312, 8.181, 9.474], [3.717, 4.89, 7.819], [0.492, 8.458, 6.648], [7.695, 8.161, 11.496], [9.283, 5.323, 10.079], [5.652, 2.411, 9.757], [8.27, 9.29, 14.246], [3.531, 8.796, 23.482], [1.892, 6.11, 19.239], [6.353, 6.054, 17.005], [3.531, 4.983, 19.811], [1.782, 2.395, 23.051], [1.782, 7.644, 23.049], [9.629, 3.342, 14.118], [7.034, 6.355, 23.418], [8.319, 2.63, 18.8], [3.531, 4.98, 21.951], [5.282, 7.643, 23.05], [7.493, -0.046, 15.072], [0.852, 4.723, 14.63], [2.166, 2.772, 17.809], [6.954, 4.735, 19.751], [0.035, 10.23, 21.95], [1.486, 9.359, 17.218], [10.532, 2.38, 15.582], [0.03, 3.546, 23.475], [5.281, 9.11, 21.662], [5.538, 0.037, 15.95], [5.371, 5.511, 18.907], [5.079, 9.044, 19.07], [7.526, 7.719, 17.083], [1.042, 3.907, 16.556], [8.562, 9.172, 18.008], [0.033, 6.356, 23.418], [3.533, 1.106, 23.424], [1.782, 3.859, 21.66], [9.228, 8.326, 19.584], [3.951, 2.589, 16.864], [8.784, 9.114, 21.658], [1.784, 1.133, 21.47], [8.785, 6.385, 21.464], [8.782, 2.393, 23.044], [0.033, 8.797, 23.475], [6.626, 1.702, 19.183], [7.029, 3.544, 23.471], [5.279, 1.131, 21.464], [7.033, 1.104, 23.415], [8.934, 4.6, 18.927], [1.77, 9.323, 19.048], [5.282, 6.382, 21.466], [10.492, 9.987, 19.862], [5.28, 2.394, 23.045], [8.781, 3.862, 21.656], [8.788, 1.134, 21.462], [0.031, 4.979, 21.949], [1.784, 6.381, 21.466], [7.032, 10.228, 21.949], [0.568, 7.628, 19.311], [3.532, 3.547, 23.477], [4.029, 0.594, 17.088], [7.031, 4.979, 21.949], [3.532, 10.229, 21.955], [9.724, 4.341, 17.208], [4.935, 2.667, 18.761], [3.252, 7.756, 19.015], [3.495, -0.209, 19.799], [5.246, 2.021, 15.247], [1.785, 9.108, 21.658], [8.783, 7.646, 23.046], [5.824, 8.919, 17.161], [3.532, 6.354, 23.421], [0.032, 1.105, 23.421], [5.28, 3.86, 21.655], [6.071, 7.384, 19.199], [7.032, 8.795, 23.475], [6.656, 10.214, 19.804], [1.666, 5.736, 17.333], [5.396, 4.773, 14.512], [4.394, 4.634, 17.202], [7.949, 3.34, 15.209], [2.775, 3.379, 15.235], [5.917, 4.761, 11.832], [6.674, 1.047, 17.394], [6.344, 3.231, 14.594], [2.949, 2.388, 19.845], [0.211, 4.903, 19.819], [8.745, 1.514, 16.687], [4.981, 5.707, 15.957], [1.759, 6.619, 12.589], [1.561, 7.578, 16.001], [8.643, 6.643, 18.472], [3.012, 2.586, 12.779], [4.011, 7.117, 15.588], [4.805, 5.463, 12.925], [6.536, 2.574, 12.998], [0.074, 6.095, 12.345], [4.808, 1.036, 12.763]]}, "run_times": ["melt and quench of 2 cells with the learned potential PET-MAD, 64 runs (162 atoms): 1,917 to 4,628 s each on 4 vCPUs (AMD EPYC, Intel Xeon).", "r²SCAN relaxation, 128 runs (162 atoms): 103 to 1,247 s each on 16 vCPUs (AMD EPYC, Intel Xeon).", "HSE06 single point, 4 runs (162 atoms): 404 to 486 s each on 16 vCPUs (AMD EPYC)."]}